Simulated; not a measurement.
{"formula": "Ti2V(PO4)3", "space_group": "R-3c", "property": "effective masses", "method": {"name": "r²SCAN+U without spin–orbit coupling or phonons, as the bare bands' conductivity masses, averaged over each edge's carriers at 300 K", "program": "The DFT code and BoltzTraP2 26.3.1"}, "notes": ["A carrier's mass is the harmonic mean over directions.", "The distance to the next band is the least at one k-point, among the states within 0.1 eV of the edge.", "A density-of-states mass is that of one band with both spins which would hold as many carriers.", "The moments are held in their order, which a real crystal may have lost at 300 K. Another order, even of nearly the same energy, can halve or double a heavy mass.", "Values are capped at 50 mₑ. A heavier mass is only rough, and the interpolation's noise can make it far too light.", "These masses can depend strongly on the U, and with the same U two codes differed by a quarter in one of our tests. Real carriers in such a crystal may hop as small polarons, which are left out.", "Coordinates of k are in the reciprocal axes of the conventional cell.", "The remaining notes are on the crystal's structure and ground state.", "In our tests on oxides, the gap in r²SCAN with a U missed measured ones by 0.5 eV on average, and was about as often too wide as too narrow.", "r²SCAN+U can choose the wrong magnetic order, or give one to a crystal that really has none."], "caution": "Some of these results are doubtful; see the notes after them.", "structure": {"cell": {"a": 8.616, "c": 20.692}, "sites": [["Ti", "12c", 0, 0, 0.1436], ["V", "6b", 0, 0, 0], ["P", "18e", 0.2939, 0, 0.25], ["O", "36f", 0.0062, 0.1964, 0.3105], ["O", "36f", 0.0185, 0.1847, 0.9235]], "relaxed_in": "r²SCAN+U (U = 1.4 eV on Ti and 1 eV on V)", "starting_structure": "a calculated one from the Materials Project"}, "values": {"electron_mass_mₑ": 8.6, "electron_masses_by_direction_mₑ": {"in the ab plane": "over 50", "along c": 3.2}, "electron_density_of_states_mass_mₑ": 10, "effective_density_of_conduction_states_at_300_K_per_cm3": 7.9e+20, "conduction_bottom_at": "near k = (0, 0, 0.98)", "distance_to_the_next_conduction_band_of_its_spin_eV": 0.0, "distance_to_the_conduction_bottom_of_the_other_spin_eV": 1.24, "hole_mass_mₑ": 4.3, "hole_masses_by_direction_mₑ": {"in the ab plane": 10, "along c": 2.0}, "hole_density_of_states_mass_mₑ": 4.6, "effective_density_of_valence_states_at_300_K_per_cm3": 2.4e+20, "valence_top_at": "near k = (0, 0, 0.98)", "distance_to_the_next_valence_band_of_its_spin_eV": 0.01, "distance_to_the_valence_top_of_the_other_spin_eV": 0.57}, "ground_state": {"method": "r²SCAN+U", "program": "dft", "energy_above_hull_meV_per_atom": 15, "magnetic_order": "ferrimagnetic", "kind_of_order_is_decided_in_this_method": false}, "notes_on_the_results": {"notes": ["Electrons, whose edge lies at a point near k = (0, 0, 0.98): 54 mₑ in the ab plane and 3.20 along c, with a harmonic mean of 8.59. Their density-of-states mass, that of one band with both spins which would hold as many carriers as all their valleys do, is 9.99 mₑ. At the edge's own wavevector, the next band of its spin lies 0.08 eV higher. Among the states within 0.1 eV of the edge, that vertical distance falls to zero. The other spin's edge lies about 1.24 eV higher.", "The gap of these bands, 0.22 eV, is well under HSE06's, 0.41, but HSE06 can overstate the gaps of such compounds, so either may be the nearer.", "The real crystal may be a metal, without these band edges.", "A check of the slopes at some points suggests that the interpolation makes the electrons about 8% too heavy.", "The remaining notes are on the crystal's structure and ground state.", "The magnetic order is undecided, since the lowest states are too close to rank with confidence."], "on_the_method": {"known_error": "We have no test on magnets or on bands as narrow as its electrons' and holes', whose masses depend strongly on the functional and the U, and whose real carriers often hop as small polarons."}}, "run_times": {"this_property": ["r²SCAN+U single point with band energies, 7 runs (36 atoms, 108 k-points, spin-polarised): from 17 s (bands at 1 k-point) to 2.0 min (bands at 320 k-points) on 16 vCPUs (AMD EPYC), summing to 8.2 min.", "BoltzTraP2, band interpolation and Boltzmann transport (36 atoms, 4 bands, 426 irreducible k-points): 10 s on 4 vCPUs (AMD EPYC).", "Together these used 2.2 vCPU-hours."]}}